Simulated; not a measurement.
{"formula": "SrCaSn2O6", "space_group": "Pmn2_1", "property": "band gap under pressure", "method": {"name": "r²SCAN, from cells of slightly less and more volume with the shape and atoms relaxed, at 0 K", "program": "dft", "known_error": "In our tests of r²SCAN on nine mostly stiff crystals without moments, the gap's dE/d ln V was on average 1.0 eV from the measured one and its dE/dP 7 meV per GPa, though a soft crystal's error per GPa can be many times that."}, "notes": ["The slopes leave out spin–orbit coupling, which can change them.", "The remaining notes are on the crystal's structure and ground state.", "The gap in r²SCAN is typically 20 to 30% too narrow, by our tests."], "structure": {"cell": {"a": 7.989, "b": 5.718, "c": 5.622}, "sites": [["Sr", "2a", 0, 0.218, 0], ["Ca", "2a", 0, 0.698, 0.4785], ["Sn", "4b", 0.2493, 0.7526, 0.9925], ["O", "2a", 0, 0.2821, 0.5675], ["O", "2a", 0, 0.7719, 0.8938], ["O", "4b", 0.2009, 0.9524, 0.2926], ["O", "4b", 0.2068, 0.4676, 0.2087]], "relaxed_in": "r²SCAN", "starting_structure": "a calculated one from the Open Quantum Materials Database"}, "values": {"gap_slope_with_pressure_meV_per_GPa": 61.9, "gap_slope_with_log_volume_eV": -10.1, "least_direct_gap_slope_with_log_volume_eV": -10.4, "hydrostatic_bulk_modulus_GPa": 163}, "ground_state": {"method": "r²SCAN", "program": "dft", "energy_above_hull_meV_per_atom": 10, "band_gap_eV": 2.91, "band_gap_with_spin_orbit_eV": 2.91, "magnetic_order": "none"}, "notes_on_the_results": {"notes": ["With 2% less and more volume (steps of 0.02 in ln V), and the shape and atoms relaxed, the pressure changes by +3.41 and −3.12 GPa, which is a bulk modulus of 163 GPa. Each 1% of volume changes a by 0.35%, b by 0.32% and c by 0.33%.", "The r²SCAN gap changes by +205 meV when squeezed and by −199 meV when stretched, so dE/d ln V is −10.10 eV and dE/dP is 61.9 meV per GPa.", "The least direct gap changes by +211 meV when squeezed and by −205 meV when stretched, so its dE/d ln V is −10.39 eV and its dE/dP is 63.6 meV per GPa."]}, "run_times": {"this_property": ["r²SCAN relaxation in a fixed cell, 6 runs (20 atoms, 150 k-points): from 17 s (2 steps) to 28 s (4 steps) on 16 vCPUs (AMD EPYC), summing to 2.2 min.", "r²SCAN single point with band energies, 3 runs (20 atoms, 36 k-points, bands at 49 k-points): 8 to 12 s each on 16 vCPUs (AMD EPYC), summing to 31 s.", "Together these used 44 vCPU-minutes."]}}